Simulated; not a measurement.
{"formula": "FePd3Pt4", "space_group": "I4/mmm", "property": "surface energy and work function", "of": {"face": "(1 0 1)", "terminations": ["Fe, with Pt at 0.46 Å beneath it as cut", "Pt, with Pd at 0.50 Å, Pt at 0.98 Å and Pd at 1.43 Å beneath it as cut"]}, "method": {"name": "r²SCAN on a slab", "program": "dft", "known_error": "In our r²SCAN tests on four faces of Fe and Ni, work functions were 0.25 to 1.0 eV too low, and Fe's mean surface energy matched measurement; other magnets' are untested."}, "notes": ["The slab was started in the crystal's magnetic order, and no other was tried at the face.", "The surface stress is rough: in our test on one face of a metal, it went from 0.8 to 1.9 N/m with the mesh and the thickness.", "The moments are sizes, for each element's outermost atoms, however deep those lie. Each is within a sphere whose radius is about 0.4 of its atom's shortest bond, so a change in that bond at the face changes the value by that alone.", "The slab's two sides differ, so its energy and stress are their means, and any pair of numbers is in the order of the terminations.", "The slab is bare and stoichiometric. A learned potential (PET-OMat) chose its cut and starting positions, from which r²SCAN relaxed it, with its middle held. A reconstruction may have been missed, and no other thickness was tried.", "The values leave out spin–orbit coupling.", "The remaining notes are on the crystal's structure and ground state.", "r²SCAN puts the magnetic metals Cr, Fe and Co too low in energy beside many of their compounds, so one that has been made can seem unstable, most of all where that element is among its competing phases.", "r²SCAN can give a metal moments that are too large, or that the real one lacks, and can choose the wrong order."], "values": {"mean_surface_energy_J_per_m2": 2.14, "work_function_eV": [4.76, 5.16], "mean_tensile_surface_stress_averaged_over_directions_N_per_m": 1.9, "outer_atoms_move_out_from_slab_middle_A": [{"Fe": -0.27}, {"Pt": -0.21}], "moment_within_spheres_of_topmost_atoms_μB": [{"Fe": 3.53, "Pt": 0.38, "Pd": 0.2}, {"Fe": 3.57, "Pt": 0.26, "Pd": 0.16}], "their_moment_within_spheres_in_the_crystal_μB": [{"Fe": 3.57, "Pt": 0.42, "Pd": 0.35}, {"Fe": 3.57, "Pt": 0.42, "Pd": 0.35}]}, "structure": {"cell": {"a": 3.897, "c": 15.632}, "sites": [["Fe", "2a", 0, 0, 0], ["Pd", "2b", 0, 0, 0.5], ["Pd", "4e", 0, 0, 0.2521], ["Pt", "8g", 0, 0.5, 0.1205]], "relaxed_in": "r²SCAN", "starting_structure": "a calculated one from the Alexandria database", "slab": {"atoms": 24, "thickness_A": 11.3, "surface_cell": {"a": 3.9, "b": 8.29, "gamma": 103.6}}}, "ground_state": {"method": "r²SCAN", "program": "dft", "energy_above_hull_meV_per_atom": 2, "magnetic_order": "ferromagnetic"}, "notes_on_the_results": {"notes": ["The cut breaks 19.1 Pd–Pt (2.71 to 2.83 Å), 12.7 Fe–Pt (2.71 Å), 12.7 Pt–Pt (2.76 Å), 6.4 Fe–Pd (2.76 Å) and 6.4 Pd–Pd (2.76 Å) bonds per nm², for the two new faces together.", "Another cut of this face gives 2.12 J/m², as the mean of its two sides.", "Another cut of this face gives 2.13 J/m²."]}, "run_times": {"this_property": ["The learned potential PET-OMat, first guess at the structure, which DFT may not use (8 atoms): 10 s on 4 vCPUs (AMD EPYC).", "The learned potential PET-OMat, screening and relaxations of candidate slabs, 3 runs (at most 96 atoms): from 29 s (1 face) to 2.4 min (14 faces) on 16 vCPUs, summing to 3.5 min.", "r²SCAN relaxation in a fixed cell, 5 runs (spin-polarised, cell with vacuum): from 77 s (16 atoms, 100 k-points, 5 steps) to 8.1 min (48 atoms, 25 k-points, 4 steps) on 16 vCPUs (Intel Xeon), summing to 20 min.", "r²SCAN single point, 10 runs (spin-polarised): from 43 s (16 atoms, 196 k-points, cell with vacuum) to 10 min (40 atoms, 60 k-points, cell with vacuum) on 16 vCPUs, summing to 42 min.", "Together these used 18 vCPU-hours.", "These runs were for 5 cuts of its faces together."]}}